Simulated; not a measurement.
{"pair": "C–Zr", "atomic_numbers": [6, 40], "series": ["Short-range repulsion between C and another atom", "Short-range repulsion between Zr and another atom"], "about": "The energy of two neutral atoms as they're pushed together, over that of the separate atoms in the same method. It sets how an ion scatters and slows in plasma etching, sputtering and implantation. Each value is that of the lowest electronic state found with the nuclei at rest. A real collision can be too fast to stay in that state, and can eject electrons, and in a solid the neighbours change the last few eV.", "method": "All-electron calculations in PySCF, spin-unrestricted, with scalar relativity (spin-free X2C), Gaussian nuclei, density fitting and no spin–orbit coupling. The basis is Dyall's uncontracted all-electron triple-zeta one, to which we added even-tempered diffuse functions, and d and f functions in its gaps. It has no counterpoise correction. Of the functionals, r²SCAN is the main one, and only ωB97M-V has a term for dispersion.", "search": "At each distance r²SCAN searched the spins and the numbers of filled σ, π, δ and φ orbitals, in the like double-zeta basis, with real orbitals and the symmetry C2v. It moved one electron at a time, tried the neighbouring distances' configurations and orbitals, and tried opposite spins on the two atoms. The other methods ranked up to twelve of its configurations within 2 eV of its lowest, in that basis. Its own lowest few and each of theirs were then run in the triple-zeta basis, where each method gives its lowest. They all start from r²SCAN's orbitals, so they can miss a state that it puts higher or lacks, as where Hartree–Fock would part the two spins further, or slide into another of the same symmetry. No solution's stability was tested, so one may be a saddle point, and too high. For each free atom, up to eight within 2 eV were run in every method. A d-block atom was also run from every high-spin filling of its s and d orbitals, and of their hybrids. Under about 100 eV, Hartree–Fock then made a like search of its own for the pair, and gives the lower of its two results. MP2 and CCSD(T) weren't run on that search's states.", "correlated_methods": "CCSD(T) is unrestricted MP2 in the triple-zeta basis, plus the difference between CCSD(T) and MP2 in the double-zeta one, without its highest empty orbitals. For the pair it's the lowest over the configurations that are lowest in r²SCAN, ωB97M-V or MP2. A run with an amplitude over 0.6 has broken down, and isn't counted, for the pair or for an atom. CCSD(T) also needs the same Hartree–Fock determinant in both bases. So under 100 eV it isn't given where a jump in the difference between their MP2 correlation energies suggests otherwise, as at about 0.2% of points. MP2 and CCSD(T) correlate the outer 36 of the 46 electrons, and are given only at distances where a gap still lies between those and the rest. In MP2 tests of four heavy pairs that freeze shallow shells, that raised the repulsion by up to 4% at 20 to 110 eV, and by up to 16% at a few eV.", "formulas": "ZBL, Kr–C and Molière aren't calculations of this pair. They're the general screened Coulomb formulas that simulators of sputtering and implantation use, with the last two on Firsov's screening length, as in SDTrimSP's manual (Mutzke et al., report IPP 2019-02).", "numerical_checks": "A sample of 89 pairs was searched again, about twice as widely. Atoms with open d shells are the hardest to search, and there is one such atom in 39 of those pairs, and two in 14. Of the sample's 1845 distances, the second search was over 0.05 eV lower at 5 (at worst by 0.08 eV, for Mg–La at 2.2 Å, or 4% of its energy of 2.11 eV), and the first at 4 (at worst by 0.12 eV, for Br–Zr at 2 Å, or 7.1% of its energy of -1.67 eV). At 24 test geometries of 12 pairs, a much finer grid, exact integrals on the same density, and dropping fewer nearly dependent functions each moved r²SCAN's repulsion by at most 0.004 eV, and at most 0.7%.", "lab_check": "This sort of pair hasn't been checked against measurements, which we have only for pairs of noble gases. Pairs of noble gases missed our check against 26 curves of 14 pairs, which were fitted to the scattering of fast beams between 1954 and 1974, and mostly come from one review (Leonas, Sov. Phys. Usp. 15, 266 (1973)). At the middles of those curves, from 0.4 to 78 eV, r²SCAN's closest approach is off by a mean 5.4% (the mark was 5%, the signed mean is +3.7% and the worst 13%), CCSD(T)'s by 5.4% and the ZBL formula's by 9.7%. In its changes between pairs, of a mean 0.61 Å, r²SCAN is off by 21% (the mark was a third), with the right sign in 219 of the 222 over 0.1 Å.", "doubts": ["CCSD(T) puts the free Zr atom's configuration that is lowest in r²SCAN 0.7 eV over another. So the two methods' curves end in unlike atoms, and r²SCAN's last few eV are less sure, as are the formulas' errors against them.", "Some of these results are doubtful; see the notes after them."], "free_atoms_in_r²SCAN": {"C": {"spin": 2, "highest_filled_level_eV": -6.57}, "Zr": {"spin": 4, "highest_filled_level_eV": -3.19, "spin_in_other_methods": {"LDA": 2, "ωB97M-V": 2, "Hartree–Fock": 2, "MP2": 2, "CCSD(T)": 2}}}, "energies_eV": [{"distance_Å": 0.125, "r²SCAN": 11119.9, "LDA": 11111.3, "PBE0": 11118.0, "ωB97M-V": 11120.5, "Hartree–Fock": 11125.4, "MP2": 11119.0, "CCSD(T)": 11120.4, "ZBL": 11305.7, "Kr–C": 11260.4, "Molière": 10782.0}, {"distance_Å": 0.15, "r²SCAN": 8024.0, "LDA": 8016.0, "PBE0": 8022.3, "ωB97M-V": 8024.4, "Hartree–Fock": 8029.0, "MP2": 8022.7, "CCSD(T)": 8024.1, "ZBL": 8200.2, "Kr–C": 8165.2, "Molière": 7831.5}, {"distance_Å": 0.2, "r²SCAN": 4682.6, "LDA": 4674.5, "PBE0": 4681.2, "ωB97M-V": 4683.2, "Hartree–Fock": 4688.6, "MP2": 4681.8, "CCSD(T)": 4683.3, "ZBL": 4740.3, "Kr–C": 4745.4, "Molière": 4582.7}, {"distance_Å": 0.25, "r²SCAN": 3036.2, "LDA": 3027.8, "PBE0": 3035.8, "ωB97M-V": 3037.7, "Hartree–Fock": 3046.4, "MP2": 3038.0, "CCSD(T)": 3039.7, "ZBL": 2974.5, "Kr–C": 3007.3, "Molière": 2947.5}, {"distance_Å": 0.3, "r²SCAN": 2033.0, "LDA": 2026.4, "PBE0": 2032.6, "ωB97M-V": 2034.4, "Hartree–Fock": 2040.5, "MP2": 2034.2, "CCSD(T)": 2035.5, "ZBL": 1971.9, "Kr–C": 2015.5, "Molière": 2021.8}, {"distance_Å": 0.35, "r²SCAN": 1392.6, "LDA": 1386.8, "PBE0": 1392.1, "ωB97M-V": 1393.3, "Hartree–Fock": 1398.3, "MP2": 1393.0, "CCSD(T)": 1394.1, "ZBL": 1361.3, "Kr–C": 1405.1, "Molière": 1451.8}, {"distance_Å": 0.4, "r²SCAN": 980.3, "LDA": 974.9, "PBE0": 979.8, "ωB97M-V": 980.8, "Hartree–Fock": 986.0, "MP2": 980.4, "CCSD(T)": 981.3, "ZBL": 970.0, "Kr–C": 1009.0, "Molière": 1077.9}, {"distance_Å": 0.45, "r²SCAN": 709.3, "LDA": 704.3, "PBE0": 708.8, "ωB97M-V": 709.8, "Hartree–Fock": 714.4, "MP2": 709.0, "CCSD(T)": 710.2, "ZBL": 709.1, "Kr–C": 741.7, "Molière": 820.3}, {"distance_Å": 0.5, "r²SCAN": 526.4, "LDA": 521.8, "PBE0": 526.0, "ωB97M-V": 527.0, "Hartree–Fock": 531.1, "MP2": 526.2, "CCSD(T)": 527.4, "ZBL": 529.4, "Kr–C": 555.8, "Molière": 636.0}, {"distance_Å": 0.6, "r²SCAN": 306.2, "LDA": 302.1, "PBE0": 305.8, "ωB97M-V": 306.7, "Hartree–Fock": 310.2, "MP2": 306.1, "CCSD(T)": 307.2, "ZBL": 310.3, "Kr–C": 326.9, "Molière": 397.8}, {"distance_Å": 0.7, "r²SCAN": 182.2, "LDA": 178.7, "PBE0": 181.8, "ωB97M-V": 182.5, "Hartree–Fock": 185.7, "MP2": 182.2, "CCSD(T)": 183.0, "ZBL": 191.5, "Kr–C": 201.9, "Molière": 258.0}, {"distance_Å": 0.8, "r²SCAN": 107.1, "LDA": 104.1, "PBE0": 106.6, "ωB97M-V": 107.3, "Hartree–Fock": 110.1, "MP2": 107.1, "CCSD(T)": 107.8, "ZBL": 122.8, "Kr–C": 129.6, "Molière": 171.4}, {"distance_Å": 0.9, "r²SCAN": 62.06, "LDA": 59.54, "PBE0": 61.67, "ωB97M-V": 62.26, "Hartree–Fock": 65.09, "MP2": 62.34, "CCSD(T)": 63.0, "ZBL": 81.08, "Kr–C": 85.62, "Molière": 115.9}, {"distance_Å": 1.0, "r²SCAN": 35.03, "LDA": 32.49, "PBE0": 34.55, "ωB97M-V": 34.66, "Hartree–Fock": 37.76, "MP2": 34.99, "CCSD(T)": 35.73, "ZBL": 54.82, "Kr–C": 57.92, "Molière": 79.4}, {"distance_Å": 1.1, "r²SCAN": 18.5, "LDA": 15.92, "PBE0": 17.8, "ωB97M-V": 17.84, "Hartree–Fock": 21.49, "MP2": 17.79, "CCSD(T)": 18.63, "ZBL": 37.81, "Kr–C": 39.92, "Molière": 54.95}, {"distance_Å": 1.2, "r²SCAN": 8.452, "LDA": 6.029, "PBE0": 7.78, "ωB97M-V": 7.802, "Hartree–Fock": 11.62, "MP2": 7.684, "CCSD(T)": 8.545, "ZBL": 26.52, "Kr–C": 27.92, "Molière": 38.36}, {"distance_Å": 1.3, "r²SCAN": 2.435, "LDA": 0.135, "PBE0": 1.815, "ωB97M-V": 1.832, "Hartree–Fock": 5.67, "MP2": 1.631, "CCSD(T)": 2.518, "ZBL": 18.88, "Kr–C": 19.76, "Molière": 26.96}, {"distance_Å": 1.4, "r²SCAN": -1.118, "LDA": -3.34, "PBE0": -1.681, "ωB97M-V": -1.654, "Hartree–Fock": 2.234, "MP2": -1.992, "CCSD(T)": -1.067, "ZBL": 13.62, "Kr–C": 14.12, "Molière": 19.07}, {"distance_Å": 1.5, "r²SCAN": -3.141, "LDA": -5.294, "PBE0": -3.623, "ωB97M-V": -3.574, "Hartree–Fock": 0.25, "MP2": -3.963, "CCSD(T)": -3.066, "ZBL": 9.954, "Kr–C": 10.17, "Molière": 13.55}], "closest_approach": {"about": "The turning point of a head-on collision with that energy in the centre-of-mass frame, by interpolating each method's energies.", "values": [{"energy_eV": 1, "distance_Å": {"r²SCAN": 1.334, "LDA": 1.282, "PBE0": 1.319, "ωB97M-V": 1.319, "Hartree–Fock": 1.446, "MP2": 1.314, "CCSD(T)": 1.336, "ZBL": 2.359, "Kr–C": 2.251, "Molière": 2.3}, "formulas'_errors_in_%_of_r²SCAN's_distance": {"ZBL": 76.8, "Kr–C": 68.7, "Molière": 72.4}, "of_the_methods_but_Hartree–Fock": {"spread_in_%_of_r²SCAN's_distance": 4.1, "against_ZBL": "all stop the atoms closer together"}}, {"energy_eV": 3, "distance_Å": {"r²SCAN": 1.288, "LDA": 1.245, "PBE0": 1.275, "ωB97M-V": 1.276, "Hartree–Fock": 1.374, "MP2": 1.272, "CCSD(T)": 1.29, "ZBL": 1.919, "Kr–C": 1.887, "Molière": 1.956}, "formulas'_errors_in_%_of_r²SCAN's_distance": {"ZBL": 49.0, "Kr–C": 46.5, "Molière": 51.9}, "of_the_methods_but_Hartree–Fock": {"spread_in_%_of_r²SCAN's_distance": 3.5, "against_ZBL": "all stop the atoms closer together"}}, {"energy_eV": 10, "distance_Å": {"r²SCAN": 1.181, "LDA": 1.153, "PBE0": 1.173, "ωB97M-V": 1.173, "Hartree–Fock": 1.223, "MP2": 1.172, "CCSD(T)": 1.182, "ZBL": 1.498, "Kr–C": 1.505, "Molière": 1.59}, "formulas'_errors_in_%_of_r²SCAN's_distance": {"ZBL": 26.9, "Kr–C": 27.5, "Molière": 34.7}, "of_the_methods_but_Hartree–Fock": {"spread_in_%_of_r²SCAN's_distance": 2.4, "against_ZBL": "all stop the atoms closer together"}}, {"energy_eV": 30, "distance_Å": {"r²SCAN": 1.026, "LDA": 1.012, "PBE0": 1.023, "ωB97M-V": 1.023, "Hartree–Fock": 1.042, "MP2": 1.024, "CCSD(T)": 1.028, "ZBL": 1.165, "Kr–C": 1.18, "Molière": 1.27}, "formulas'_errors_in_%_of_r²SCAN's_distance": {"ZBL": 13.6, "Kr–C": 15.0, "Molière": 23.8}, "of_the_methods_but_Hartree–Fock": {"spread_in_%_of_r²SCAN's_distance": 1.6, "against_ZBL": "all stop the atoms closer together"}}, {"energy_eV": 100, "distance_Å": {"r²SCAN": 0.813, "LDA": 0.807, "PBE0": 0.812, "ωB97M-V": 0.813, "Hartree–Fock": 0.818, "MP2": 0.813, "CCSD(T)": 0.814, "ZBL": 0.849, "Kr–C": 0.862, "Molière": 0.939}, "formulas'_errors_in_%_of_r²SCAN's_distance": {"ZBL": 4.4, "Kr–C": 6.0, "Molière": 15.5}, "of_the_methods_but_Hartree–Fock": {"spread_in_%_of_r²SCAN's_distance": 0.8, "against_ZBL": "all stop the atoms closer together"}}, {"energy_eV": 300, "distance_Å": {"r²SCAN": 0.604, "LDA": 0.601, "PBE0": 0.604, "ωB97M-V": 0.604, "Hartree–Fock": 0.606, "MP2": 0.604, "CCSD(T)": 0.605, "ZBL": 0.607, "Kr–C": 0.617, "Molière": 0.664}, "formulas'_errors_in_%_of_r²SCAN's_distance": {"ZBL": 0.5, "Kr–C": 2.2, "Molière": 10.0}, "of_the_methods_but_Hartree–Fock": {"spread_in_%_of_r²SCAN's_distance": 0.5, "against_ZBL": "all stop the atoms closer together"}}, {"energy_eV": 1000, "distance_Å": {"r²SCAN": 0.3971, "LDA": 0.3963, "PBE0": 0.397, "ωB97M-V": 0.3971, "Hartree–Fock": 0.3979, "MP2": 0.3971, "CCSD(T)": 0.3972, "ZBL": 0.3953, "Kr–C": 0.4014, "Molière": 0.4133}, "formulas'_errors_in_%_of_r²SCAN's_distance": {"ZBL": -0.4, "Kr–C": 1.1, "Molière": 4.1}, "of_the_methods_but_Hartree–Fock": {"spread_in_%_of_r²SCAN's_distance": 0.2, "against_ZBL": "all stop the atoms farther apart"}}, {"energy_eV": 3000, "distance_Å": {"r²SCAN": 0.2515, "LDA": 0.2511, "PBE0": 0.2514, "ωB97M-V": 0.2515, "Hartree–Fock": 0.2519, "MP2": 0.2515, "CCSD(T)": 0.2516, "ZBL": 0.249, "Kr–C": 0.2503, "Molière": 0.2478}, "formulas'_errors_in_%_of_r²SCAN's_distance": {"ZBL": -1.0, "Kr–C": -0.5, "Molière": -1.4}, "of_the_methods_but_Hartree–Fock": {"spread_in_%_of_r²SCAN's_distance": 0.2, "against_ZBL": "all stop the atoms farther apart"}}]}, "momentum_transfer_cross_section": {"about": "The classical scattering integral of 1 − cos θ over the impact area, at that energy in the centre-of-mass frame, by our own quadrature. A calculated curve counts only where it's positive, so the pair's attraction is left out. The nuclear stopping is the energy that the moving atom loses to one at rest, integrated over the impact area, and so is that area times half its loss in a head-on collision. It's for the elements' mean masses, and leaves out electronic stopping.", "values": [{"energy_eV": 100, "area_Å²": {"r²SCAN": 2.45, "LDA": 2.42, "PBE0": 2.45, "ωB97M-V": 2.46, "Hartree–Fock": 2.49, "MP2": 2.46, "CCSD(T)": 2.47, "ZBL": 2.77, "Kr–C": 2.86, "Molière": 3.38}, "formulas'_errors_in_%_of_r²SCAN's_area": {"ZBL": 13.1, "Kr–C": 16.7, "Molière": 37.8}, "nuclear_stopping": {"C on Zr": {"energy_in_the_laboratory_eV": 113, "eV_Å²": {"r²SCAN": 57.1, "ZBL": 64.5}}, "Zr on C": {"energy_in_the_laboratory_eV": 860, "eV_Å²": {"r²SCAN": 433.0, "ZBL": 490.0}}}}, {"energy_eV": 300, "area_Å²": {"r²SCAN": 1.45, "LDA": 1.44, "PBE0": 1.45, "ωB97M-V": 1.45, "Hartree–Fock": 1.46, "MP2": 1.45, "CCSD(T)": 1.45, "ZBL": 1.48, "Kr–C": 1.53, "Molière": 1.8}, "formulas'_errors_in_%_of_r²SCAN's_area": {"ZBL": 2.0, "Kr–C": 5.5, "Molière": 24.5}, "nuclear_stopping": {"C on Zr": {"energy_in_the_laboratory_eV": 339, "eV_Å²": {"r²SCAN": 101.0, "ZBL": 103.0}}, "Zr on C": {"energy_in_the_laboratory_eV": 2579, "eV_Å²": {"r²SCAN": 768.0, "ZBL": 783.0}}}}, {"energy_eV": 1000, "area_Å²": {"r²SCAN": 0.668, "LDA": 0.665, "PBE0": 0.668, "ωB97M-V": 0.669, "Hartree–Fock": 0.671, "MP2": 0.668, "CCSD(T)": 0.669, "ZBL": 0.663, "Kr–C": 0.685, "Molière": 0.761}, "formulas'_errors_in_%_of_r²SCAN's_area": {"ZBL": -0.8, "Kr–C": 2.6, "Molière": 13.9}, "nuclear_stopping": {"C on Zr": {"energy_in_the_laboratory_eV": 1132, "eV_Å²": {"r²SCAN": 155.0, "ZBL": 154.0}}, "Zr on C": {"energy_in_the_laboratory_eV": 8595, "eV_Å²": {"r²SCAN": 1180.0, "ZBL": 1170.0}}}}, {"energy_eV": 3000, "area_Å²": {"r²SCAN": 0.289, "LDA": 0.289, "PBE0": 0.289, "ωB97M-V": 0.29, "Hartree–Fock": 0.29, "MP2": 0.289, "CCSD(T)": 0.29, "ZBL": 0.282, "Kr–C": 0.289, "Molière": 0.295}, "formulas'_errors_in_%_of_r²SCAN's_area": {"ZBL": -2.4, "Kr–C": -0.2, "Molière": 1.9}, "nuclear_stopping": {"C on Zr": {"energy_in_the_laboratory_eV": 3395, "eV_Å²": {"r²SCAN": 202.0, "ZBL": 197.0}}, "Zr on C": {"energy_in_the_laboratory_eV": 25785, "eV_Å²": {"r²SCAN": 1530.0, "ZBL": 1500.0}}}}]}, "electronic_states": {"about": "In r²SCAN. The screening is the energy as a share of the bare nuclei's repulsion. The spin is the excess of electrons with one spin over those with the other, or 2S. Where S² is well over S(S + 1), the determinant mixes several spin states, and its spin needn't be the true ground state's. Other methods' spins are given where their lowest configuration's differs. A dipole is positive if the second atom's end is. The next configuration's energy is over the lowest's, and is given only where one that was run lies within 1 eV. It has to differ in its numbers of σ, π, δ or φ electrons, or of doubly filled orbitals.", "values": [{"distance_Å": 0.125, "screening": 0.402, "electrons": "19 σ, 20 π, 7 δ", "spin": 2, "S²": 2.0, "highest_filled_level_eV": -4.55, "dipole_D": 0.89, "starts_tried": 12}, {"distance_Å": 0.15, "screening": 0.348, "electrons": "19 σ, 20 π, 7 δ", "spin": 2, "S²": 2.0, "highest_filled_level_eV": -4.61, "dipole_D": 0.76, "starts_tried": 14}, {"distance_Å": 0.2, "screening": 0.271, "electrons": "19 σ, 20 π, 7 δ", "spin": 2, "S²": 2.0, "highest_filled_level_eV": -4.71, "dipole_D": 0.71, "starts_tried": 14}, {"distance_Å": 0.25, "screening": 0.22, "electrons": "19 σ, 20 π, 7 δ", "spin": 2, "S²": 2.0, "highest_filled_level_eV": -3.62, "dipole_D": 0.6, "next_configuration_eV": 0.78, "starts_tried": 20}, {"distance_Å": 0.3, "screening": 0.176, "electrons": "20 σ, 20 π, 6 δ", "spin": 4, "S²": 6.0, "highest_filled_level_eV": -4.42, "dipole_D": 0.31, "starts_tried": 18}, {"distance_Å": 0.35, "screening": 0.141, "electrons": "20 σ, 20 π, 6 δ", "spin": 4, "S²": 6.0, "highest_filled_level_eV": -4.15, "dipole_D": 0.3, "spin_in_other_methods": {"LDA": 2, "PBE0": 2, "ωB97M-V": 2, "CCSD(T)": 2}, "next_configuration_eV": 0.07, "starts_tried": 21}, {"distance_Å": 0.4, "screening": 0.113, "electrons": "20 σ, 20 π, 6 δ", "spin": 2, "S²": 2.05, "highest_filled_level_eV": -3.11, "dipole_D": 0.16, "next_configuration_eV": 0.44, "starts_tried": 17}, {"distance_Å": 0.45, "screening": 0.0924, "electrons": "20 σ, 20 π, 6 δ", "spin": 2, "S²": 2.01, "highest_filled_level_eV": -2.65, "dipole_D": 0.39, "next_configuration_eV": 0.41, "starts_tried": 17}, {"distance_Å": 0.5, "screening": 0.0762, "electrons": "20 σ, 20 π, 6 δ", "spin": 0, "S²": 1.0, "highest_filled_level_eV": -2.37, "dipole_D": 0.61, "spin_in_other_methods": {"LDA": 2, "PBE0": 2, "ωB97M-V": 2, "Hartree–Fock": 2, "MP2": 2, "CCSD(T)": 2}, "next_configuration_eV": 0.35, "starts_tried": 15}, {"distance_Å": 0.6, "screening": 0.0532, "electrons": "20 σ, 20 π, 6 δ", "spin": 0, "S²": 1.0, "highest_filled_level_eV": -1.92, "dipole_D": 1.25, "spin_in_other_methods": {"LDA": 2, "PBE0": 2, "ωB97M-V": 2, "Hartree–Fock": 2, "MP2": 2, "CCSD(T)": 2}, "next_configuration_eV": 0.11, "starts_tried": 18}, {"distance_Å": 0.7, "screening": 0.0369, "electrons": "21 σ, 20 π, 5 δ", "spin": 2, "S²": 2.0, "highest_filled_level_eV": -3.02, "dipole_D": -0.6, "next_configuration_eV": 0.17, "starts_tried": 18}, {"distance_Å": 0.8, "screening": 0.0248, "electrons": "21 σ, 20 π, 5 δ", "spin": 2, "S²": 2.0, "highest_filled_level_eV": -3.11, "dipole_D": 0.06, "next_configuration_eV": 0.42, "starts_tried": 16}, {"distance_Å": 0.9, "screening": 0.0162, "electrons": "21 σ, 20 π, 5 δ", "spin": 2, "S²": 2.0, "highest_filled_level_eV": -2.97, "dipole_D": 2.74, "next_configuration_eV": 0.94, "starts_tried": 15}, {"distance_Å": 1.0, "screening": 0.0101, "electrons": "21 σ, 20 π, 5 δ", "spin": 2, "S²": 2.0, "highest_filled_level_eV": -2.29, "dipole_D": 3.27, "spin_in_other_methods": {"LDA": 0, "PBE0": 0, "ωB97M-V": 0}, "next_configuration_eV": 0.17, "starts_tried": 16}, {"distance_Å": 1.1, "screening": 0.00589, "electrons": "22 σ, 20 π, 4 δ", "spin": 0, "S²": 0.21, "highest_filled_level_eV": -3.13, "dipole_D": 3.09, "spin_in_other_methods": {"Hartree–Fock": 2}, "next_configuration_eV": 0.49, "starts_tried": 12}, {"distance_Å": 1.2, "screening": 0.00293, "electrons": "22 σ, 20 π, 4 δ", "spin": 0, "S²": 0.0, "highest_filled_level_eV": -3.33, "dipole_D": 4.16, "next_configuration_eV": 0.8, "starts_tried": 35}, {"distance_Å": 1.3, "screening": 0.000916, "electrons": "22 σ, 20 π, 4 δ", "spin": 0, "S²": 0.0, "highest_filled_level_eV": -3.54, "dipole_D": 4.97, "next_configuration_eV": 0.87, "starts_tried": 37}, {"distance_Å": 1.4, "screening": -0.000453, "electrons": "22 σ, 20 π, 4 δ", "spin": 0, "S²": 0.0, "highest_filled_level_eV": -3.59, "dipole_D": 5.77, "next_configuration_eV": 0.67, "starts_tried": 37}, {"distance_Å": 1.5, "screening": -0.00136, "electrons": "22 σ, 20 π, 4 δ", "spin": 0, "S²": 0.25, "highest_filled_level_eV": -3.72, "dipole_D": 5.87, "spin_in_other_methods": {"Hartree–Fock": 2}, "next_configuration_eV": 0.37, "starts_tried": 38}]}, "convergence_with_the_basis": [{"distance_Å": 0.25, "r²SCAN_eV": {"double_zeta": 3046.7, "triple_zeta": 3036.2, "quadruple_zeta": 3035.2}, "triple_over_quadruple_in_%": 0.0}, {"distance_Å": 0.6, "r²SCAN_eV": {"double_zeta": 308.4, "triple_zeta": 306.2, "quadruple_zeta": 305.8}, "triple_over_quadruple_in_%": 0.1}, {"distance_Å": 1.0, "r²SCAN_eV": {"double_zeta": 35.7, "triple_zeta": 35.03, "quadruple_zeta": 34.89}, "triple_over_quadruple_in_%": 0.4}, {"distance_Å": 1.3, "r²SCAN_eV": {"double_zeta": 2.626, "triple_zeta": 2.435, "quadruple_zeta": 2.413}, "triple_over_quadruple_in_%": 0.9}], "against_VASP": {"about": "How close VASP's PAW files can come. These are other runs than those above: r²SCAN without spin and with Fermi smearing of 0.3 eV, for the pair and its atoms, so that both codes treat spin and occupations alike. The values are free energies. VASP had its PBE-made files, a cubic box of 11 Å and the stated cutoff. Its error is against PySCF with all electrons, and includes those of its frozen cores, its overlapping spheres, its cutoff and its box, and that of PySCF's basis. The box's reached 3.5% in tests with Cs, at 3 eV. VASP's error is given as a percentage only where the all-electron repulsion is over 3 eV. A null is a run that didn't converge or finish, as VASP's may not where its spheres overlap far.", "values": [{"distance_Å": 0.7, "all_electrons_eV": 180.5, "VASP_eV": {"C and Zr_sv at 400 eV": 150.8, "C_h_GW and Zr_sv_GW at 900 eV": 181.2}, "error_in_%": {"C and Zr_sv at 400 eV": -16.5, "C_h_GW and Zr_sv_GW at 900 eV": 0.4}}, {"distance_Å": 0.8, "all_electrons_eV": 105.5, "VASP_eV": {"C and Zr_sv at 400 eV": 94.19, "C_h_GW and Zr_sv_GW at 900 eV": 106.0}, "error_in_%": {"C and Zr_sv at 400 eV": -10.7, "C_h_GW and Zr_sv_GW at 900 eV": 0.5}}, {"distance_Å": 0.9, "all_electrons_eV": 60.56, "VASP_eV": {"C and Zr_sv at 400 eV": 57.7, "C_h_GW and Zr_sv_GW at 900 eV": 60.71}, "error_in_%": {"C and Zr_sv at 400 eV": -4.7, "C_h_GW and Zr_sv_GW at 900 eV": 0.2}}, {"distance_Å": 1.0, "all_electrons_eV": 33.27, "VASP_eV": {"C and Zr_sv at 400 eV": 32.97, "C_h_GW and Zr_sv_GW at 900 eV": 33.31}, "error_in_%": {"C and Zr_sv at 400 eV": -0.9, "C_h_GW and Zr_sv_GW at 900 eV": 0.1}}, {"distance_Å": 1.1, "all_electrons_eV": 16.65, "VASP_eV": {"C and Zr_sv at 400 eV": 17.04, "C_h_GW and Zr_sv_GW at 900 eV": 16.67}, "error_in_%": {"C and Zr_sv at 400 eV": 2.4, "C_h_GW and Zr_sv_GW at 900 eV": 0.1}}, {"distance_Å": 1.2, "all_electrons_eV": 6.634, "VASP_eV": {"C and Zr_sv at 400 eV": 7.139, "C_h_GW and Zr_sv_GW at 900 eV": 6.626}, "error_in_%": {"C and Zr_sv at 400 eV": 7.6, "C_h_GW and Zr_sv_GW at 900 eV": -0.1}}, {"distance_Å": 1.3, "all_electrons_eV": 0.621, "VASP_eV": {"C and Zr_sv at 400 eV": 1.028, "C_h_GW and Zr_sv_GW at 900 eV": 0.599}}, {"distance_Å": 1.4, "all_electrons_eV": -2.961, "VASP_eV": {"C and Zr_sv at 400 eV": -2.703, "C_h_GW and Zr_sv_GW at 900 eV": -2.983}}, {"distance_Å": 1.5, "all_electrons_eV": -5.026, "VASP_eV": {"C and Zr_sv at 400 eV": -4.881, "C_h_GW and Zr_sv_GW at 900 eV": -5.043}}, {"distance_Å": 1.6, "all_electrons_eV": -6.119, "VASP_eV": {"C and Zr_sv at 400 eV": -6.034, "C_h_GW and Zr_sv_GW at 900 eV": -6.13}}, {"distance_Å": 1.8, "all_electrons_eV": -6.643, "VASP_eV": {"C and Zr_sv at 400 eV": -6.599, "C_h_GW and Zr_sv_GW at 900 eV": -6.64}}]}, "notes_on_the_results": {"doubts": ["At 0.9 Å a coupled-cluster amplitude is over 0.25, so one determinant describes the pair poorly, and MP2 and CCSD(T) are less sure there."]}, "run_times": ["a free atom's levels in PySCF, in r²SCAN and then Hartree–Fock, to choose its frozen core, 2 runs (1 atoms): 2 to 7 s each on 16 vCPUs (AMD EPYC).", "all-electron runs of a free atom in PySCF: a search of its configurations in r²SCAN, and then LDA, PBE0, ωB97M-V, Hartree–Fock, MP2 and CCSD(T), 2 runs (1 atoms): 6 to 285 s each on 16 vCPUs (AMD EPYC).", "all-electron runs of the pair at each distance in PySCF: a search of its configurations in r²SCAN, and then LDA, PBE0, ωB97M-V, Hartree–Fock, MP2 and CCSD(T) (2 atoms): 3,701 s on 32 vCPUs (Intel Xeon).", "a search of the pair's configurations, in all-electron Hartree–Fock in PySCF (2 atoms): 578 s on 16 vCPUs (AMD EPYC).", "all-electron runs of a free atom in PySCF, from each high-spin filling of its s and d orbitals: r²SCAN, LDA, PBE0, ωB97M-V, Hartree–Fock, MP2 and CCSD(T) (1 atoms): 600 s on 16 vCPUs (AMD EPYC).", "all-electron r²SCAN single points without spin in PySCF, of the pair and its atoms (2 atoms): 91 s on 16 vCPUs (AMD EPYC)."]}